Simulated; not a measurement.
{"material": "amorphous Al₇₇La₂₃ oxide", "family": "amorphous high-κ oxides", "design": {"base": "Al", "second": "La", "second_percent": 23, "third": null, "third_percent": 0, "fourth": null, "fourth_percent": 0, "nitrogen": 0}, "nominal_atomic_percent": {"Al": 30.8, "La": 9.2, "O": 60.0}, "method": "One cell of this glass, which learned potentials quenched from the melt and DFT then relaxed. One cell's values scatter about the glass's. Springs kept the hot anions from pairing. So fast a quench leaves more disorder than a real glass has, and the composition may really crystallise or unmix. VASP then calculated the cells in r²SCAN+rVV10 at one k-point, without spin. A cell counts as relaxed if no force is over 0.15 eV/Å. A learned potential proposes how the ions follow a strain or a field, and directions in which it slides are pinned. That can leave one cell's modulus a fifth too high. The moduli are Voigt's averages, an upper bound. Neighbours are counted within 1.32 times the cation's usual distance to its three nearest anions, and their means are over the cations. The mean bond length averages each kind of bond's median. The formation energy is from the elements' crystals and molecules, whose runs had their own cutoff and k-meshes, with no correction. The electrons' responses are plain r²SCAN's. The spectrum is of independent electrons on a finer mesh, with the empty bands raised by HSE06's shift. Tauc's line is fitted where α is 30,000 to 200,000 per cm, and no gap is given where it ends well below the cells' lowest transitions. The index is at 633 nm, from ε∞ in a finite field, with that spectrum's dispersion.", "check_against_measurements": {"summary": "Against measurements on dense films and bulk glasses of oxides and oxynitrides, this method's mean error, and its root-mean-square error in a change, were: density 1% low and 5% (45 cases); Young's modulus 18% low and 21% (29 cases); index 1% high and 3% (34 cases); dielectric constant κ 3% low and 37% (76 cases); Tauc gap 13% low and 23% (31 cases, and 1 with no value). Over amorphous materials of all sorts, they were 1% high and 2% for 50 bond lengths, and 1% high and 13% for 53 coordination numbers. No formation energy or thermal conductivity was compared.", "properties": {"density": {"bar": "met", "least_change_taken_as_resolved": "12%"}, "Young's modulus": {"bar": "missed, with an error in a change of 21% (23% among films), against a bar of 11% and 64% for predicting no change", "least_change_taken_as_resolved": "26%"}, "refractive index": {"bar": "missed, with an error in a change of 4.1% among films, against a bar of 3.5% and 19% for predicting no change", "least_change_taken_as_resolved": "7%"}, "dielectric constant κ": {"bar": "missed, with an error in a change of 37% (45% among films), against a bar of 15% and 90% for predicting no change", "least_change_taken_as_resolved": "57%"}, "Tauc gap": {"bar": "missed, with an error in a change of 23%, against a bar of 9% and 39% for predicting no change", "least_change_taken_as_resolved": "26%"}, "mean bond length": {"bar": "missed, with an error in a change of 2.7% among films, against a bar of 2% and 22% for predicting no change", "least_change_taken_as_resolved": "4%"}, "mean coordination number": {"bar": "missed, with an error in a change of 13% (15% among films), against a bar of 10% and 69% for predicting no change", "least_change_taken_as_resolved": "17%"}}}, "atoms_in_the_cell": {"Al": 31, "La": 9, "O": 60}, "density_g_per_cm3": 4.167, "youngs_modulus_gpa": 120.399, "mean_coordination": 5.325, "mean_bond_length_angstrom": 2.051, "formation_energy_ev_per_atom": -3.354, "static_dielectric_constant": 13.417, "refractive_index": 1.789, "tauc_gap_ev": 6.161, "bulk_modulus_gpa": 83.082, "shear_modulus_gpa": 47.835, "electronic_dielectric_constant": 3.144, "hse06_gap_between_levels_at_gamma_ev": 4.634, "failures": [], "structure_from_the_learned_potential": {"cubic_cell_side_angstrom": 10.721, "positions_angstrom": {"Al": [[4.652, 10.421, 9.869], [0.091, 0.868, 6.549], [8.454, 4.196, 5.045], [1.412, 9.712, 5.011], [7.174, 0.562, 2.251], [5.211, 2.295, 0.647], [2.657, 9.502, 7.503], [0.31, 6.522, 4.785], [2.301, 3.255, 0.092], [5.681, 6.564, 2.6], [2.577, 5.043, 4.845], [6.125, 5.146, 0.34], [0.77, 5.368, 9.386], [10.127, 8.699, 6.929], [0.576, 6.047, 1.358], [8.819, 5.596, 2.757], [0.953, 2.363, 8.722], [8.618, 6.726, 10.376], [0.37, 8.428, 9.45], [5.424, 5.059, 5.982], [9.596, 0.812, 2.927], [3.733, 4.66, 8.654], [7.92, 6.401, 7.254], [9.81, 8.684, 1.471], [1.496, 1.917, 3.839], [2.587, 7.532, 2.913], [6.728, 2.107, 9.078], [9.263, 3.491, 7.672], [9.027, 0.028, 8.281], [1.987, 6.841, 7.312], [6.657, 8.639, 0.613]], "La": [[4.432, 10.16, 3.781], [8.199, 8.692, 4.323], [1.686, 0.095, 1.238], [5.854, 8.648, 7.373], [3.757, 1.861, 6.84], [7.17, 1.343, 5.96], [4.764, 3.225, 3.477], [3.651, 7.498, 10.446], [9.093, 3.23, 0.714]], "O": [[0.38, 7.356, 7.852], [6.598, 9.645, 2.059], [4.329, 7.641, 3.004], [10.473, 6.594, 10.259], [5.855, 7.096, 0.854], [5.483, 1.176, 10.091], [6.626, 3.936, 5.328], [9.902, 9.819, 2.769], [1.462, 1.92, 7.092], [8.049, 0.635, 3.817], [4.792, 5.4, 9.821], [6.4, 3.372, 10.676], [0.158, 8.256, 5.204], [8.223, 3.929, 3.239], [4.297, 5.333, 4.604], [2.355, 5.872, 8.737], [5.782, 1.561, 2.13], [2.073, 8.837, 9.152], [8.381, 8.308, 0.458], [3.674, 9.965, 0.519], [7.739, 6.739, 8.925], [5.796, 2.42, 7.649], [0.218, 1.884, 2.601], [3.625, 2.841, 1.082], [9.535, 5.692, 4.499], [8.694, 4.935, 6.837], [5.057, 1.444, 4.962], [5.776, 9.055, 9.844], [5.398, 4.935, 1.979], [6.306, 9.598, 5.396], [2.791, 3.218, 9.088], [6.245, 6.451, 6.632], [2.081, 9.121, 3.437], [3.047, 10.146, 5.744], [10.248, 4.763, 1.882], [2.314, 3.353, 4.483], [8.269, 3.004, 9.015], [0.273, 9.185, 0.333], [2.012, 7.15, 1.297], [7.955, 5.452, 0.669], [10.038, 7.135, 2.259], [0.624, 0.654, 4.821], [9.692, 9.209, 8.698], [0.941, 9.873, 6.918], [2.843, 1.069, 3.107], [0.052, 3.974, 8.599], [4.028, 10.428, 8.213], [10.204, 1.331, 8.301], [9.288, 10.478, 6.472], [1.089, 1.995, 10.485], [9.251, 2.701, 6.02], [7.382, 0.468, 8.396], [4.078, 4.469, 6.978], [1.705, 6.167, 3.656], [1.464, 4.792, 0.22], [3.372, 7.877, 7.095], [8.536, 7.886, 6.529], [7.327, 6.755, 3.235], [8.6, 1.075, 1.386], [1.467, 5.781, 6.019]]}}, "structure_relaxed_by_dft": {"cubic_cell_side_angstrom": 10.667, "positions_angstrom": {"Al": [[4.602, 10.334, 9.865], [10.487, 1.201, 6.37], [8.485, 4.166, 4.97], [1.341, 9.691, 5.032], [7.132, 0.552, 2.262], [5.184, 2.262, 0.639], [2.738, 9.462, 7.397], [0.376, 6.461, 4.802], [2.288, 3.33, 10.664], [5.543, 6.358, 2.747], [2.758, 5.096, 5.074], [6.122, 5.091, 0.332], [0.733, 5.52, 9.147], [10.053, 8.631, 6.884], [0.56, 6.029, 1.271], [8.805, 5.53, 2.702], [0.936, 2.405, 8.635], [8.568, 6.686, 10.394], [0.355, 8.351, 9.425], [5.503, 4.999, 5.861], [9.552, 0.816, 2.957], [3.764, 4.629, 8.458], [7.916, 6.314, 7.258], [9.785, 8.663, 1.447], [1.452, 2.004, 3.866], [2.545, 7.509, 2.949], [6.647, 2.15, 9.043], [9.235, 3.477, 7.661], [8.987, 0.058, 8.238], [2.028, 7.031, 7.41], [6.588, 8.535, 0.695]], "La": [[4.406, 10.078, 3.782], [8.165, 8.564, 4.271], [1.661, 0.204, 1.259], [5.903, 8.559, 7.379], [3.65, 1.818, 6.779], [7.058, 1.359, 5.927], [4.53, 3.135, 3.388], [3.649, 7.311, 10.494], [9.133, 3.174, 0.705]], "O": [[0.277, 7.087, 7.953], [6.558, 9.565, 2.126], [4.286, 7.625, 2.914], [10.398, 6.613, 10.279], [5.845, 6.956, 0.904], [5.486, 1.116, 10.063], [6.691, 3.836, 5.308], [9.882, 9.778, 2.761], [1.361, 1.919, 6.992], [8.003, 0.631, 3.832], [4.836, 5.304, 9.676], [6.388, 3.318, 10.629], [0.007, 8.188, 5.119], [8.277, 3.836, 3.197], [4.476, 5.397, 4.426], [2.452, 5.851, 8.643], [5.703, 1.506, 2.133], [2.091, 8.503, 8.963], [8.32, 8.29, 0.475], [3.563, 9.906, 0.525], [7.713, 6.632, 8.931], [5.629, 2.545, 7.676], [0.197, 1.929, 2.601], [3.559, 2.767, 0.996], [9.556, 5.618, 4.456], [8.693, 4.875, 6.752], [5.016, 1.455, 4.926], [5.695, 8.946, 9.866], [5.302, 4.801, 1.915], [6.262, 9.553, 5.389], [2.782, 3.2, 8.931], [6.245, 6.344, 6.649], [2.072, 9.104, 3.5], [3.003, 10.257, 5.729], [10.279, 4.714, 1.858], [2.311, 3.415, 4.564], [8.174, 3.05, 8.943], [0.304, 9.201, 0.306], [1.946, 7.155, 1.345], [7.952, 5.39, 0.745], [9.927, 7.091, 2.221], [0.543, 0.688, 4.788], [9.681, 9.187, 8.639], [1.029, 9.48, 6.853], [2.807, 1.16, 3.143], [0.058, 4.012, 8.524], [3.964, 10.423, 8.228], [10.078, 1.436, 8.26], [9.29, 10.45, 6.448], [1.047, 2.069, 10.402], [9.327, 2.628, 5.99], [7.324, 0.509, 8.296], [3.941, 4.536, 6.681], [1.814, 6.129, 3.752], [1.492, 4.885, 0.085], [3.525, 7.886, 6.967], [8.442, 7.85, 6.555], [7.241, 6.606, 3.291], [8.561, 1.042, 1.39], [1.545, 5.92, 6.098]]}}, "run_times": ["melt and quench on the learned potential PET-MAD-S 1.6, 6 runs (100 atoms): 6,902 to 7,239 s each on 4 vCPUs (AMD EPYC).", "r²SCAN+rVV10 relaxation in VASP, 6 runs (100 atoms): 236 to 939 s each on 16 vCPUs (AMD EPYC, Intel Xeon).", "r²SCAN response to a field in VASP, 4 runs (100 atoms): 1,166 to 2,790 s each on 16 vCPUs (AMD EPYC, Intel Xeon).", "r²SCAN+rVV10 force constants in VASP, 4 runs (100 atoms): 742 to 1,146 s each on 16 vCPUs (AMD EPYC, Intel Xeon).", "r²SCAN+rVV10 elastic constants in VASP, 5 runs (100 atoms): 1,005 to 1,650 s each on 16 vCPUs (AMD EPYC, Intel Xeon).", "HSE06 levels in VASP, 4 runs (100 atoms): 124 to 344 s each on 16 vCPUs (AMD EPYC, Intel Xeon).", "r²SCAN optical spectrum in VASP, 4 runs (100 atoms): 496 to 924 s each on 16 vCPUs (AMD EPYC).", "r²SCAN+rVV10 elastic constants in VASP, with no result: 928 s on 16 vCPUs (Intel Xeon)."]}